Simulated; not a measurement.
{"formula": "BaPtCl4", "space_group": "I-4m2", "property": "spin–orbit splittings at the band edges", "method": {"name": "r²SCAN with spin–orbit coupling", "program": "dft", "known_error": "In our tests on 11 semiconductors with no atom heavier than tellurium, r²SCAN's split-off energies were typically 5% under the measured ones (in Carrier and Wei, arXiv:cond-mat/0403409), while its gaps are usually too narrow, and its spin splittings have had only one test against measurement (Sakano et al., arXiv:1205.3005)."}, "notes": ["The bands, and so the gap, were made self-consistent with spin–orbit coupling, with no atom moved.", "Coordinates of k are in the reciprocal axes of the conventional cell.", "The remaining notes are on the crystal's structure and ground state.", "In our tests on compounds of Rh, Ir, Pd, Pt or Au with oxygen or a halogen, the gap in r²SCAN+rVV10 was typically 30 to 50% narrower than HSE06's, which may itself be too wide.", "With spin–orbit coupling a gap in r²SCAN+rVV10 is usually too narrow, so it needn't be nearer the real one than the gap without."], "caution": "Some of these results are doubtful; see the notes after them.", "values": {"r²SCAN_gap_without_the_coupling_eV": 2.25, "r²SCAN_gap_with_the_coupling_eV": 2.03, "valence_top_at": "near k = (0.58, 0.42, 0)", "conduction_bottom_at": "zone-boundary point k = (0.5, 0.5, 0.5)", "valence_spin_splitting_meV": 27, "valence_spin_splitting_coefficient_α_eV_Å": 0.14, "conduction_spin_splitting_meV": 32}, "structure": {"cell": {"a": 6.97, "c": 7.698}, "sites": [["Ba", "2a", 0, 0, 0], ["Pt", "2c", 0, 0.5, 0.25], ["Cl", "8h", 0.2344, 0.7344, 0.25]], "relaxed_in": "r²SCAN+rVV10", "starting_structure": "a calculated one from the Alexandria database"}, "ground_state": {"method": "r²SCAN+rVV10", "program": "dft", "energy_above_hull_meV_per_atom": 77, "magnetic_order": "none"}, "notes_on_the_results": {"notes": ["Without the coupling, the valence edge at the zone-boundary point k = (0.5, 0.5, 0) has three levels within 291 meV. With it, the second pair of levels there lies 249 meV lower than the first, and the third 711 meV lower. The closest fit to one threefold level has a split-off energy of 549 meV. That doesn't count as a value, since without the coupling another level lies 433 meV lower, and the coupling here may be strong enough to mingle the two.", "Without the coupling, the conduction edge isn't a threefold level that lies clear of the other bands, so it gets no split-off energy.", "Spins at the valence edge: the band's two branches lie 27 meV apart. The edge lies 0.106 Å⁻¹ from the zone-boundary point k = (0.5, 0.5, 0), where time reversal makes them meet, and 8.3 meV higher than the band there. Near that point they part by 2αk, with a linear coefficient α of 0.14 eV Å along [1 −1 0], 0.09 along [0 0 1], and next to nothing at right angles to both. The spins point towards the point or away from it, in a radial pattern, one way where k lies along [1 1 0] and the other way where it lies across that. Their component along any one axis makes up at most 58% of their squared length, with each direction of k weighted by its splitting squared. Rashba's pattern makes up 0% of the spins' squared length, with the same weights.", "Spins at the conduction edge: the band's two branches lie 32 meV apart, with their spins along [0 0 1]. The edge is a valley away from the k-points at which time reversal makes them meet, so it has no linear coefficient. Of such points the band comes nearest to the edge at the zone-boundary point k = (0.5, 0.5, 0), 66 meV higher, near which its branches part by 2αk, with α of 0.06 eV Å along [0 0 1] and next to nothing across it.", "The remaining notes are on the crystal's structure and ground state.", "Another structure of this formula, one built by analogy in space group Pbcn, lies 41 meV per atom below the crystal."]}, "run_times": {"this_property": ["r²SCAN single point, 2 runs (6 atoms): 9 s (192 k-points) and 10 s (75 k-points) on 4 vCPUs (Intel Xeon).", "r²SCAN single point with band energies, 3 runs (6 atoms, 75 k-points): from 12 s (bands at 25 k-points) to 14 s (bands at 60 k-points) on 4 vCPUs (Intel Xeon), summing to 38 s.", "r²SCAN+SOC single point with band energies (6 atoms, 75 k-points, with a search for the band edges over many further k-points): 24 s on 16 vCPUs (Intel Xeon).", "Together these used 10 vCPU-minutes."]}}